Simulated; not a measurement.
{"material": "KNbO₃/LaAl₀.₅Y₀.₅O₃ on SrTiO₃(001)", "family": "junctions of perovskite oxides", "design": {"substrate": "SrTiO3", "face": "001", "first": "KNbO3", "second": "LaAl0.5Y0.5O3"}, "junction": "KNbO₃/LaAl₀.₅Y₀.₅O₃ on SrTiO₃(001)", "structure": "perovskite", "substrate": "SrTiO₃", "face": "(001)", "method": {"program": "dft", "version": "0.2.0 for most permittivities and relaxations of superlattices", "settings": "PAW at 520 eV. Each layer is relaxed in r²SCAN as a strained bulk crystal. Its band edges are those of a dielectric-dependent hybrid, which is PBE0 with its share of exact exchange set once to the inverse of the layer's electronic permittivity in r²SCAN. r²SCAN adds the shifts from a finer k-mesh and from spin–orbit coupling. The potentials at the atoms of an r²SCAN superlattice line up the two layers, whose middles are held while the interfaces relax, and the barriers are the mean of its two interfaces'."}, "check_against_measurements": {"summary": "The barrier for holes was compared with five measured junctions (Schafranek et al., 2011; Treske et al., 2015; Baniecki et al., 2017; Kim et al., 2019; Hoffmann et al., 2026), which are too few for a verdict. Two of the five are photoemission values that their authors think 0.3 and 0.4 eV too small, and two more junctions were left out since laboratories disagree. Its mean error was 0.58 eV in a value, more than the measured values' mean size of 0.34 eV, and 0.43 eV in a change between two junctions, which beats predicting no change (0.73 eV) only through one of the five. Two barriers calculated as 1.1 eV were measured as 0.16 and 0.30 eV, and one calculated as −0.54 eV as 0.15 eV. HSE06, which hadn't been chosen beforehand, did better on the same five, with 0.37 eV in a value and 0.16 eV in a change. The barrier for electrons did worse than predicting no change, with a mean error of 1.2 eV on six junctions, whose values were derived from valence offsets and gaps, or from tunnelling fits that their authors call underestimates (Kim et al., 2017 and 2019; Cho et al., 2021). Alloys and the gaps are unchecked.", "properties": {"barrier for holes": {"bar": "missed, with too few cases, an error in a change of 0.43 eV, against a bar of 0.35 and 0.73 for predicting no change, and an error in a value of 0.58 eV, against a bar of 0.17", "least_change_taken_as_resolved": "0.75 eV"}}, "failed": {"barrier for electrons": "an error in a change of 0.83 eV, against a bar of 0.13 and 0.27 for predicting no change"}}, "warnings": "An alloy is one small ordered cell, the interfaces are undoped, and the atoms don't vibrate. Whether a layer could be grown, or would relax its strain, separate or take another structure, is untested. Each bulk layer keeps a centre of inversion, so a ferroelectric is calculated unpolarised. The superlattice's free planes can polarise. In five junctions with a titanate, barring their moves in the plane changed the r²SCAN line-up by up to 0.05 eV. Relaxed in the DFT code's r²SCAN, eleven alloys' lattice constants lay from 0.1% below to 0.8% above the interpolated ones, so an alloy's strains can be out by that much. Two B cations in equal amounts are in rock-salt order, whose gap may be far from a random alloy's. The layers share an AO plane at one interface and a BO₂ plane at the other, and the barriers are the mean of the two. Those planes leave no charge even where the cations' valences differ, so any electron gas is left out.", "definitions": "The barrier for electrons is the second layer's conduction edge less the first's, and that for holes is the first's valence edge less the second's. Of the four methods, the last is the result, and the only one that the check against measurements speaks of. The substrate only sets the lattice in the plane. Strain is positive under tension, against a lattice that in an alloy is interpolated linearly between calculated ones.", "barriers_from_the_first_layer_into_the_second_eV": {"r²SCAN": {"electrons": 3.142, "holes": -0.257}, "HSE06": {"electrons": 3.6, "holes": -0.226}, "dielectric-dependent hybrid": {"electrons": 3.718, "holes": 0.071}, "that hybrid with spin–orbit coupling": {"electrons": 3.767, "holes": 0.073}}, "calculated_alignment": "between straddling and staggered, as one barrier is under 0.1 eV", "layers": [{"material": "KNbO₃", "is_an_ordered_model_of_an_alloy": false, "strains_along_the_cell_vectors_in_the_plane_percent": [-2.26, -2.26], "principal_strains_in_the_plane_percent": [-2.26, -2.26], "strain_along_the_growth_percent": 0.91, "mean_bonds_A": {"Nb–O": 1.974}, "mean_B_O_B_angles_degrees": {"in the plane": 179.7, "across the plane": 179.9}, "electronic_permittivity_r2scan": 5.63, "share_of_exact_exchange": 0.178, "orbitals_of_the_edges_r2scan": {"valence": {"O 2p": 0.999}, "conduction": {"Nb 4d": 1.0}}, "gap_eV": {"r²SCAN": 2.002, "HSE06": 2.894, "dielectric-dependent hybrid": 3.028, "that hybrid with spin–orbit coupling": 2.983}, "structure_before_relaxing_A": {"symbols": ["O", "O", "O", "O", "O", "O", "O", "O", "O", "O", "O", "O", "Nb", "Nb", "Nb", "Nb", "K", "K", "K", "K"], "cell": [[5.524, 0.0, 0.0], [0.0, 5.524, 0.0], [0.0, 0.0, 8.102603]], "positions": [[1.2429, 1.5191, -0.202594], [4.0049, 1.2429, 0.202594], [1.5191, 4.2811, -0.202594], [4.2811, 4.0049, 0.202594], [0.276161, 0.0, 2.025651], [2.485839, 2.762, 2.025651], [1.2429, 1.5191, 4.253895], [4.0049, 1.2429, 3.848708], [1.5191, 4.2811, 4.253895], [4.2811, 4.0049, 3.848708], [-0.276161, 0.0, 6.076952], [3.038161, 2.762, 6.076952], [0.0, 0.0, 0.0], [2.762, 2.762, 0.0], [0.0, 0.0, 4.051302], [2.762, 2.762, 4.051302], [2.762, 0.0, 2.025651], [0.0, 2.762, 2.025651], [2.762, 0.0, 6.076952], [0.0, 2.762, 6.076952]]}, "structure_after_relaxing_A": {"symbols": ["O", "O", "O", "O", "O", "O", "O", "O", "O", "O", "O", "O", "Nb", "Nb", "Nb", "Nb", "K", "K", "K", "K"], "cell": [[5.524, 0.0, 0.0], [0.0, 5.524, 0.0], [0.0, 0.0, 8.064634]], "positions": [[1.378053, 1.383935, 8.0637], [4.140053, 1.378065, 0.000934], [1.383947, 4.145935, 8.0637], [4.145947, 4.140065, 0.000934], [0.001094, 0.00026, 2.016159], [2.760906, 2.76226, 2.016159], [1.378053, 1.383935, 4.033251], [4.140053, 1.378065, 4.031383], [1.383947, 4.145935, 4.033251], [4.145947, 4.140065, 4.031383], [5.522906, -0.00026, 6.048476], [2.763094, 2.76174, 6.048476], [0.0, -0.0, 0.0], [2.762, 2.762, 0.0], [0.0, -0.0, 4.032317], [2.762, 2.762, 4.032317], [2.762119, 2.6e-05, 2.016159], [-0.000119, 2.762026, 2.016159], [2.761881, -2.6e-05, 6.048476], [0.000119, 2.761974, 6.048476]]}}, {"material": "LaAl₀.₅Y₀.₅O₃", "is_an_ordered_model_of_an_alloy": true, "strains_along_the_cell_vectors_in_the_plane_percent": [-2.78, -2.78], "principal_strains_in_the_plane_percent": [-2.78, -2.78], "strain_along_the_growth_percent": 3.55, "mean_bonds_A": {"Al–O": 1.922, "Y–O": 2.204}, "mean_B_O_B_angles_degrees": {"in the plane": 149.5, "across the plane": 152.8}, "electronic_permittivity_r2scan": 4.37, "share_of_exact_exchange": 0.229, "orbitals_of_the_edges_r2scan": {"valence": {"O 2p": 0.937, "La 5p": 0.027, "La 5d": 0.026, "La 4f": 0.005}, "conduction": {"O 2s": 0.009, "O 2p": 0.028, "Y 4d": 0.208, "La 5d": 0.218, "La 4f": 0.534}}, "gap_eV": {"r²SCAN": 4.887, "HSE06": 6.268, "dielectric-dependent hybrid": 6.818, "that hybrid with spin–orbit coupling": 6.823}, "structure_before_relaxing_A": {"symbols": ["O", "O", "O", "O", "O", "O", "O", "O", "O", "O", "O", "O", "Al", "Y", "Y", "Al", "La", "La", "La", "La"], "cell": [[5.524, 0.0, 0.0], [0.0, 5.524, 0.0], [0.0, 0.0, 8.172114]], "positions": [[1.2429, 1.5191, -0.204317], [4.0049, 1.2429, 0.204317], [1.5191, 4.2811, -0.204317], [4.2811, 4.0049, 0.204317], [0.276181, 0.0, 2.043029], [2.485819, 2.762, 2.043029], [1.2429, 1.5191, 4.290374], [4.0049, 1.2429, 3.88174], [1.5191, 4.2811, 4.290374], [4.2811, 4.0049, 3.88174], [-0.276181, 0.0, 6.129086], [3.038181, 2.762, 6.129086], [0.0, 0.0, 0.0], [2.762, 2.762, 0.0], [0.0, 0.0, 4.086057], [2.762, 2.762, 4.086057], [2.762, 0.0, 2.043029], [0.0, 2.762, 2.043029], [2.762, 0.0, 6.129086], [0.0, 2.762, 6.129086]]}, "structure_after_relaxing_A": {"symbols": ["O", "O", "O", "O", "O", "O", "O", "O", "O", "O", "O", "O", "Al", "Y", "Y", "Al", "La", "La", "La", "La"], "cell": [[5.524, 0.0, 0.0], [0.0, 5.524, 0.0], [0.21765, 0.0, 8.32044]], "positions": [[1.23532, 1.522099, 7.91154], [4.049114, 1.059714, 0.424181], [1.692537, 4.464286, 7.896259], [4.50633, 4.001901, 0.4089], [0.541382, 0.105476, 1.948435], [2.329443, 2.867476, 2.211785], [1.395939, 1.702286, 4.5844], [3.888495, 1.239901, 3.75132], [1.853155, 4.284099, 4.56912], [4.345711, 3.821714, 3.736039], [5.200268, -0.105476, 6.372005], [3.412208, 2.656524, 6.108655], [0.0, 0.0, -0.0], [2.762, 2.762, -0.0], [0.108825, 0.0, 4.16022], [2.870825, 2.762, 4.16022], [2.892534, -0.182143, 2.109181], [-0.021709, 2.579857, 2.051038], [2.849116, 0.182143, 6.211258], [0.23936, 2.944143, 6.269401]]}}], "superlattice": {"thicknesses_A": {"KNbO₃": 22.2, "LaAl₀.₅Y₀.₅O₃": 27.0}, "atoms_held": [1, 3, 6, 8, 11, 14, 17, 20, 23, 26, 29, 31, 34, 36, 39, 42, 45, 48, 51, 53, 56, 59, 63, 66, 70, 73, 76, 79, 82, 85, 89, 92, 95, 98, 102, 105, 108, 111, 115, 118], "structure_before_relaxing_A": {"symbols": ["O", "O", "O", "O", "O", "O", "O", "O", "O", "O", "O", "O", "O", "O", "O", "O", "O", "O", "O", "O", "O", "O", "O", "O", "O", "O", "O", "O", "O", "O", "O", "O", "O", "Nb", "Nb", "Nb", "Nb", "Nb", "Nb", "Nb", "Nb", "Nb", "Nb", "Nb", "K", "K", "K", "K", "K", "K", "K", "K", "K", "K", "K", "O", "O", "O", "O", "O", "O", "O", "O", "O", "O", "O", "O", "O", "O", "O", "O", "O", "O", "O", "O", "O", "O", "O", "O", "O", "O", "O", "O", "O", "O", "O", "O", "O", "O", "O", "O", "O", "O", "O", "Al", "Al", "Al", "Y", "Y", "Y", "Y", "Y", "Y", "Y", "Al", "Al", "Al", "La", "La", "La", "La", "La", "La", "La", "La", "La", "La", "La", "La", "La"], "cell": [[5.524, 0.0, 0.0], [0.0, 5.524, 0.0], [0.707362, 0.0, 49.219174]], "positions": [[2.085415, 1.383935, 49.218239], [1.378053, 1.383935, 8.0637], [1.378053, 1.383935, 16.128334], [4.140053, 1.378065, 8.065568], [4.140053, 1.378065, 16.130202], [2.09131, 4.145935, 49.218239], [1.383947, 4.145935, 8.0637], [1.383947, 4.145935, 16.128334], [4.145947, 4.140065, 8.065568], [4.145947, 4.140065, 16.130202], [5.525094, 0.00026, 2.016159], [5.525094, 0.00026, 10.080793], [5.525094, 0.00026, 18.145427], [2.760906, 2.76226, 2.016159], [2.760906, 2.76226, 10.080793], [2.760906, 2.76226, 18.145427], [1.378053, 1.383935, 4.033251], [1.378053, 1.383935, 12.097885], [1.378053, 1.383935, 20.162519], [4.140053, 1.378065, 4.031383], [4.140053, 1.378065, 12.096017], [4.140053, 1.378065, 20.160651], [1.383947, 4.145935, 4.033251], [1.383947, 4.145935, 12.097885], [1.383947, 4.145935, 20.162519], [4.145947, 4.140065, 4.031383], [4.145947, 4.140065, 12.096017], [4.145947, 4.140065, 20.160651], [5.522906, 5.52374, 6.048476], [5.522906, 5.52374, 14.11311], [2.763094, 2.76174, 6.048476], [2.763094, 2.76174, 14.11311], [2.763094, 2.76174, 22.177744], [0.0, 0.0, -0.0], [5.524, 0.0, 8.064634], [5.524, 0.0, 16.129268], [2.762, 2.762, 8.064634], [2.762, 2.762, 16.129268], [5.524, 0.0, 4.032317], [5.524, 0.0, 12.096951], [5.524, 0.0, 20.161585], [2.762, 2.762, 4.032317], [2.762, 2.762, 12.096951], [2.762, 2.762, 20.161585], [2.762119, 2.6e-05, 2.016159], [2.762119, 2.6e-05, 10.080793], [2.762119, 2.6e-05, 18.145427], [5.523881, 2.762026, 2.016159], [5.523881, 2.762026, 10.080793], [5.523881, 2.762026, 18.145427], [2.761881, 5.523974, 6.048476], [2.761881, 5.523974, 14.11311], [5.524119, 2.761974, 6.048476], [5.524119, 2.761974, 14.11311], [5.524119, 2.761974, 22.177744], [1.072082, 1.522099, 23.848954], [1.289732, 1.522099, 32.169394], [1.507382, 1.522099, 40.489834], [4.103526, 1.059714, 24.682035], [4.321176, 1.059714, 33.002475], [4.538826, 1.059714, 41.322915], [4.049114, 1.059714, 0.424181], [1.529299, 4.464286, 23.833673], [1.746949, 4.464286, 32.154113], [1.964599, 4.464286, 40.474553], [4.560742, 4.001901, 24.666754], [4.778392, 4.001901, 32.987194], [4.996042, 4.001901, 41.307634], [4.50633, 4.001901, 0.4089], [0.595794, 0.105476, 26.206289], [0.813444, 0.105476, 34.526729], [1.031094, 0.105476, 42.847169], [2.383855, 2.867476, 26.469639], [2.601505, 2.867476, 34.790079], [2.819155, 2.867476, 43.110519], [1.450351, 1.702286, 28.842254], [1.668001, 1.702286, 37.162694], [1.885651, 1.702286, 45.483134], [3.942907, 1.239901, 28.009174], [4.160557, 1.239901, 36.329614], [4.378207, 1.239901, 44.650054], [1.907567, 4.284099, 28.826974], [2.125217, 4.284099, 37.147414], [2.342867, 4.284099, 45.467854], [4.400123, 3.821714, 27.993893], [4.617773, 3.821714, 36.314333], [4.835423, 3.821714, 44.634773], [5.03703, 5.418524, 22.309419], [5.25468, 5.418524, 30.629859], [5.47233, 5.418524, 38.950299], [5.68998, 5.418524, 47.270739], [3.46662, 2.656524, 30.366509], [3.68427, 2.656524, 38.686949], [3.90192, 2.656524, 47.007389], [5.578412, 0.0, 24.257854], [5.796062, 0.0, 32.578294], [6.013712, 0.0, 40.898734], [2.816412, 2.762, 24.257854], [3.034062, 2.762, 32.578294], [3.251712, 2.762, 40.898734], [2.762, 2.762, 0.0], [5.687237, 0.0, 28.418074], [5.904887, 0.0, 36.738514], [6.122537, 0.0, 45.058954], [2.925237, 2.762, 28.418074], [3.142887, 2.762, 36.738514], [3.360537, 2.762, 45.058954], [2.946946, 5.341857, 26.367035], [3.164596, 5.341857, 34.687475], [3.382246, 5.341857, 43.007915], [5.556703, 2.579857, 26.308892], [5.774353, 2.579857, 34.629332], [5.992003, 2.579857, 42.949772], [2.685878, 0.182143, 22.148672], [2.903528, 0.182143, 30.469112], [3.121178, 0.182143, 38.789552], [3.338828, 0.182143, 47.109992], [5.817772, 2.944143, 30.527255], [6.035422, 2.944143, 38.847695], [0.729072, 2.944143, 47.168135]]}, "structure_after_relaxing_A": {"symbols": ["O", "O", "O", "O", "O", "O", "O", "O", "O", "O", "O", "O", "O", "O", "O", "O", "O", "O", "O", "O", "O", "O", "O", "O", "O", "O", "O", "O", "O", "O", "O", "O", "O", "Nb", "Nb", "Nb", "Nb", "Nb", "Nb", "Nb", "Nb", "Nb", "Nb", "Nb", "K", "K", "K", "K", "K", "K", "K", "K", "K", "K", "K", "O", "O", "O", "O", "O", "O", "O", "O", "O", "O", "O", "O", "O", "O", "O", "O", "O", "O", "O", "O", "O", "O", "O", "O", "O", "O", "O", "O", "O", "O", "O", "O", "O", "O", "O", "O", "O", "O", "O", "Al", "Al", "Al", "Y", "Y", "Y", "Y", "Y", "Y", "Y", "Al", "Al", "Al", "La", "La", "La", "La", "La", "La", "La", "La", "La", "La", "La", "La", "La"], "cell": [[5.524, 0.0, 0.0], [0.0, 5.524, 0.0], [0.707362, 0.0, 49.219174]], "positions": [[1.676401, 1.530993, 48.678502], [1.378053, 1.383935, 8.0637], [1.368903, 1.399028, 16.100113], [4.140053, 1.378065, 8.065568], [4.147721, 1.411668, 16.147208], [2.191018, 4.474358, 48.615598], [1.383947, 4.145935, 8.0637], [1.382096, 4.152043, 16.098274], [4.145947, 4.140065, 8.065568], [4.111787, 4.16556, 16.137724], [5.605385, 0.016168, 1.962375], [5.525094, 0.00026, 10.080793], [5.570845, -0.011123, 18.116339], [2.647093, 2.772656, 2.163206], [2.760906, 2.76226, 10.080793], [2.675819, 2.771799, 18.147638], [1.344213, 1.374197, 4.107027], [1.378053, 1.383935, 12.097885], [1.266384, 1.467801, 20.287455], [4.124382, 1.36478, 4.04215], [4.140053, 1.378065, 12.096017], [3.935291, 1.174409, 20.051316], [1.329705, 4.130375, 4.104558], [1.383947, 4.145935, 12.097885], [1.573243, 4.326965, 20.370096], [4.110286, 4.169935, 4.042174], [4.145947, 4.140065, 12.096017], [4.323068, 3.951619, 20.047401], [5.498232, 5.522587, 6.059599], [5.522906, 5.52374, 14.11311], [2.760551, 2.763688, 6.092223], [2.763094, 2.76174, 14.11311], [2.977484, 2.652451, 22.059163], [-0.117733, -0.009468, 0.020383], [5.524, 0.0, 8.064634], [5.518779, -0.048132, 16.157419], [2.762, 2.762, 8.064634], [2.749617, 2.718163, 16.086016], [5.559054, -0.015838, 4.10437], [5.524, 0.0, 12.096951], [5.458225, 0.059757, 20.222414], [2.790051, 2.745994, 4.046062], [2.762, 2.762, 12.096951], [2.777229, 2.836353, 20.112093], [2.748218, -0.020565, 2.119854], [2.762119, 2.6e-05, 10.080793], [2.735432, -0.006351, 18.089483], [5.495888, 2.731937, 2.11303], [5.523881, 2.762026, 10.080793], [5.516577, 2.734805, 18.094784], [2.764662, 5.519929, 6.07838], [2.761881, 5.523974, 14.11311], [5.52313, 2.757164, 6.079955], [5.524119, 2.761974, 14.11311], [5.593019, 2.860472, 22.322236], [1.257762, 1.399554, 24.055001], [1.289732, 1.522099, 32.169394], [1.511094, 1.520404, 40.461423], [4.20427, 1.062389, 24.642902], [4.321176, 1.059714, 33.002475], [4.533554, 1.05868, 41.266735], [3.762252, 0.898676, -0.053165], [1.619956, 4.475393, 23.996531], [1.746949, 4.464286, 32.154113], [1.963412, 4.458801, 40.449543], [4.588051, 4.06087, 24.744248], [4.778392, 4.001901, 32.987194], [4.991381, 3.99982, 41.258765], [4.589355, 3.787511, -0.034764], [0.610777, 0.078374, 26.314511], [0.813444, 0.105476, 34.526729], [1.021957, 0.10143, 42.742847], [2.439762, 2.877074, 26.512978], [2.601505, 2.867476, 34.790079], [2.828684, 2.863955, 43.038569], [1.471975, 1.719383, 28.860728], [1.668001, 1.702286, 37.162694], [1.860299, 1.705302, 45.321089], [3.97052, 1.249596, 28.0412], [4.160557, 1.239901, 36.329614], [4.365448, 1.237243, 44.571686], [1.936042, 4.297639, 28.849797], [2.125217, 4.284099, 37.147414], [2.329979, 4.291901, 45.305371], [4.438983, 3.825949, 28.036057], [4.617773, 3.821714, 36.314333], [4.840871, 3.803726, 44.567897], [5.217888, 5.515416, 22.100626], [5.260352, 5.424175, 30.664203], [5.47233, 5.418524, 38.950299], [5.710729, 5.430937, 47.073231], [3.480522, 2.662437, 30.382938], [3.68427, 2.656524, 38.686949], [3.823239, 2.665794, 46.895955], [5.703745, -0.012237, 24.483926], [5.796062, 0.0, 32.578294], [6.008535, -0.000929, 40.851563], [2.877869, 2.761772, 24.311357], [3.034062, 2.762, 32.578294], [3.253745, 2.760449, 40.858018], [2.697516, 2.798554, -0.033788], [5.705274, 0.013694, 28.478549], [5.904887, 0.0, 36.738514], [6.121454, -0.001252, 44.912787], [2.956671, 2.774463, 28.445092], [3.142887, 2.762, 36.738514], [3.337922, 2.768051, 44.952537], [2.986584, 5.366359, 26.389027], [3.164596, 5.341857, 34.687475], [3.367775, 5.339285, 42.92808], [5.621093, 2.613724, 26.349566], [5.774353, 2.579857, 34.629332], [6.000561, 2.57953, 42.878034], [2.664674, 0.163576, 22.352108], [2.917213, 0.188827, 30.490402], [3.121178, 0.182143, 38.789552], [3.336478, 0.222514, 46.945256], [5.825753, 2.951432, 30.53825], [6.035422, 2.944143, 38.847695], [0.650327, 2.94746, 46.973657]]}}, "run_times": ["r²SCAN relaxation of a strained layer in the DFT code, 4 runs (20 atoms): 18 to 109 s each on 16 vCPUs (AMD EPYC, Intel Xeon).", "r²SCAN bands and permittivity of a strained layer in the DFT code, 2 runs (20 atoms): 104 to 142 s each on 16 vCPUs (Intel Xeon).", "r²SCAN, HSE06, dielectric-dependent hybrid and spin–orbit levels of a strained layer in the DFT code, 2 runs (20 atoms): 104 to 158 s each on 16 vCPUs (AMD EPYC, Intel Xeon).", "r²SCAN relaxation of the superlattice (120 atoms): 610 s on 16 vCPUs (Intel Xeon)."]}